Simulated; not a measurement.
{"formula": "MnRh5", "space_group": "Amm2", "property": "magnetocrystalline anisotropy and orbital moments", "method": {"name": "r²SCAN with spin–orbit coupling, in the projected form, by second variation, summed by tetrahedra", "program": "dft", "known_error": "On 20 ferromagnetic metals in our tests, given their measured structures and orders, it had the measured easy direction for 16 and the anisotropy constant within a factor of two for 10, but another order can reverse its sign. r²SCAN has no unique form for spins that can tilt. On 60 random magnets with small cells, in the DFT code but with smearing, older PAW data and coarser k-meshes, the spin–orbit part in its multicollinear form, which we trust less, differed from the projected form's by a median of 21%, and had the other sign for 6. In the projected form, second variation came within 10% of self-consistent runs for 56 of the 58 of those that had both."}, "notes": ["The anisotropy is for 0 K, and includes the dipolar energy. We haven't tested the orbital moments against measurements.", "An element's sites are numbered as they come in the structure.", "The remaining notes are on the crystal's structure and ground state.", "r²SCAN can give a metal moments that are too large, or that the real one lacks, and can choose the wrong order."], "caution": "The crystal's structure or ground state is in some doubt; see the notes after the results.", "values": {"anisotropy_constant_MJ_per_m3": 0.72, "anisotropy_energy_meV_per_magnetic_atom": 0.37, "easy_axis": "[021]", "hard_axis": "a", "direction_is_clear_of_the_k_point_error": true, "orbital_moments_μB": {"spins along [021]": {"Mn": 0.027, "Rh1": 0.01, "Rh2": 0.012, "Rh4": 0.012, "Rh5": 0.004}, "spins along [0 1 −0.08]": {"Mn": 0.031, "Rh1": 0.005, "Rh2": 0.002, "Rh4": 0.005, "Rh5": 0.004}}}, "structure": {"cell": {"a": 4.331, "b": 2.715, "c": 14.003}, "sites": [["Mn", "2a", 0, 0, 0], ["Rh", "2a", 0, 0, 0.3349], ["Rh", "2a", 0, 0, 0.6642], ["Rh", "2b", 0.5, 0, 0.1119], ["Rh", "2b", 0.5, 0, 0.4462], ["Rh", "2b", 0.5, 0, 0.7794]], "relaxed_in": "r²SCAN", "starting_structure": "a calculated one from the Alexandria database"}, "ground_state": {"method": "r²SCAN", "program": "dft", "energy_above_hull_meV_per_atom": 53, "magnetic_order": "antiferromagnetic"}, "notes_on_the_results": {"notes": ["In the calculated order, spins are opposed in all of the Mn–Mn pairs at 2.72 Å. The real crystal's pattern can be another.", "Spin–orbit coupling is added to the collinear state by second variation. In r²SCAN the spin moments within atomic spheres are Mn ±3.67, Rh1 ±0.13, Rh2 ±0.14, Rh4 ±0.07 μB.", "The easiest direction is [021]. Spins along [0 1 −0.08] cost 0.368 meV per magnetic atom more, and along a, the hardest, 0.381. The barrier between the first two is K = 0.72 MJ/m³, to within about 0.03 from the k-points and how they are summed. The order has less symmetry than the crystal, and this is for the domain whose spins are reversed by the shortest step along [0 1 −1] and kept by that along [011].", "In meV per magnetic atom, the energy along [0 1 −0.08] less that along [021] is made of +0.274 from spin–orbit coupling in second variation with smearing, +0.006 from removing the smearing and +0.087 from the dipolar fields between the atoms (without a sample's shape). Half the change in each element's spin–orbit energy is Mn −0.112, Rh +0.392. That splits what two elements cause together equally between them, and would add up to the first part if second order were exact.", "Orbital moments are means over a site's atoms, projected on orthogonalised (Löwdin) atomic orbitals, in second variation, and positive where parallel to the atom's spin.", "The dipolar part is summed over the spin density of the run without spin–orbit coupling. It leaves out each atom's field on itself, taking an atom to be all the points that lie nearest to it.", "In its projected form, r²SCAN sees the spin density only along the direction that is being tested, so a tilt of the spins away from that direction has no exchange field.", "The finest k-mesh has 6,804 points. The directions' energies are summed on it by tetrahedra, which have no smearing but converge more slowly with the k-mesh. The density, the spin and orbital moments and the elements' shares have a Gaussian smearing of 0.1 eV. The PAW data and the cutoff, of 528 eV, are the defaults of the DFT code.", "The remaining notes are on the crystal's structure and ground state.", "Another structure of this formula, one from Alexandria in space group Cmmm, lies 34 meV per atom below the crystal."]}, "run_times": {"this_property": ["r²SCAN single point (12 atoms, 252 k-points, spin-polarised): 29 s on 8 vCPUs (Intel Xeon).", "NumPy and SciPy, dipolar sum over the spin density: 3 s on 8 vCPUs (Intel Xeon).", "r²SCAN single point with force-theorem magnetic anisotropy, continued from the converged state, 2 runs (12 atoms, 252 k-points, spin-polarised): 11 min (2,016-point k-mesh for the non-self-consistent bands) and 27 min (6,804-point k-mesh for the non-self-consistent bands) on 8 vCPUs (Intel Xeon).", "Together these used 5.1 vCPU-hours."]}}